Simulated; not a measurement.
{"formula": "Rb2La2PuO6", "space_group": "C2/m", "property": "Bader charges", "method": {"name": "r²SCAN+U (U = 1 eV on Pu), with Bader's analysis of the density", "program": "our DFT code", "known_error": "In our tests on over 100 crystals, our DFT code's and VASP's mean charges of an element differed by 0.01 e in the median, and by about 0.3 e at most, in perchlorates, where our DFT code's match a calculation with all the electrons."}, "notes": ["A Bader charge is not an oxidation state: in a salt it's usually smaller, and in an alloy it also counts how the atoms share the space.", "Our own script averages the atoms' charges, and gives any maximum of the density on a bond between two like atoms of a non-metal or metalloid to those atoms.", "The values leave out spin–orbit coupling.", "The remaining notes are on the crystal's structure and ground state.", "With spin–orbit coupling a gap in r²SCAN+U is usually too narrow, so it needn't be nearer the real one than the gap without.", "r²SCAN+U can choose the wrong magnetic order, or give one to a crystal that really has none."], "caution": "The crystal's structure or ground state is in some doubt; see the notes after the results.", "structure": {"cell": {"a": 6.367, "b": 10.936, "c": 6.911, "beta": 107.14}, "sites": [["Rb", "4g", 0, 0.1665, 0], ["La", "4h", 0, 0.3341, 0.5], ["Pu", "2c", 0, 0, 0.5], ["O", "4i", 0.2454, 0, 0.3313], ["O", "8j", 0.2063, 0.1619, 0.6666]], "relaxed_in": "r²SCAN+U (U = 1 eV on Pu)", "starting_structure": "a calculated one from the Alexandria database"}, "values": {"mean_charges_e": {"Rb": 0.84, "La": 2.07, "Pu": 2.36, "O": -1.36}, "mean_basin_volumes_Å3": {"Rb": 27.1, "La": 19.9, "Pu": 17.1, "O": 17.9}}, "ground_state": {"method": "r²SCAN+U", "program": "our DFT code", "energy_above_hull_meV_per_atom": 49, "magnetic_order": "ferromagnetic", "kind_of_order_is_decided_in_this_method": false}, "notes_on_the_results": {"notes": ["The basins leave out 5% of the cell, where the density is under 0.001 electrons per bohr³.", "The remaining notes are on the crystal's structure and ground state.", "The ground state's moments on plutonium are the spins alone, without the orbital moments that spin–orbit coupling brings. The real moments on plutonium, and their order, may be quite different, or they may vanish.", "The magnetic order is undecided, since the lowest states are too close to rank with confidence."]}, "run_times": {"this_property": ["Our DFT code, r²SCAN+U single point with Bader charges (11 atoms, 192 k-points, spin-polarised): 39 s on 16 vCPUs (Intel Xeon)."]}}